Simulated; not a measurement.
{"formula": "HfPd2Au4", "space_group": "C2/m", "property": "optical response and colour of a metal", "method": {"name": "r²SCAN", "program": "dft", "known_error": "In our tests on 21 metals, its reflectance near 633 nm missed the measured one by 4 percentage points in the median, but by 19 to 28 in copper, TiN and AuAl₂, and in an earlier test by 38 in VN."}, "notes": ["The spectrum is that of independent particles, without local fields or spin–orbit coupling. The free electrons' damping isn't calculated, but taken as 0.1 eV. The transitions between bands are smeared by 0.1 eV, and their lifetimes, which would smooth peaks and dips, are left out.", "A reflectance is a flat surface's at normal incidence, and the colour is that of its mirror reflection in daylight. They and ε are means over polarisations. The film is free-standing and has that mean ε, and the sunlight is AM1.5G. The sphere is far smaller than the wavelength, and a value for a range is a mean over photon energy. The dip is the lowest clear local minimum from 390 to 750 nm, and its place is only rough.", "r²SCAN puts the filled d bands of Au too high, so any transitions from them begin too low, in a true metal by some tenths of an eV.", "The lowest plasmon is taken as the first energy at which ε₁ rises through zero with an ε₂ under 2, or under 5 if that zero is sharp."], "values": {"unscreened_plasma_energy_of_free_electrons_eV": 4.42, "least_unscreened_plasma_energy_over_polarisations_eV": 3.75, "polarisation_of_plasmon_and_onset": "in the direction in which the crystal conducts best", "lowest_plasmon_eV": null, "interband_onset_eV": null, "reflectance_percent": {"450 nm": 49, "550 nm": 54, "633 nm": 55, "650 nm": 55}, "permittivity_at_633_nm": {"ε1": 1.1, "ε2": 22}, "dip_in_reflectance": {"wavelength_nm": 410, "reflectance_percent": 48}, "interband_ε2": {"0.5 eV": 50, "0.75 eV": 34, "1 eV": 34, "1.25 eV": 27, "1.5 eV": 24, "2 eV": 22, "3 eV": 15, "5 eV": 7.6}, "colour_CIELAB": {"L*": 78, "a*": 0, "b*": 4, "C*": 4}, "sunlight_absorbed_by_an_opaque_piece_percent": 43, "daylight_through_a_10_nm_film_percent": 22, "width_of_hyperbolic_range_eV": 0.0, "absorption_of_a_small_sphere_in_water_um2_per_um3": {"400 to 700 nm": 14, "700 to 1350 nm": 5.2}, "mean_interband_ε2_from_800_to_2500_nm": 32}, "structure": {"cell": {"a": 9.341, "b": 3.962, "c": 6.48, "beta": 97.59}, "sites": [["Hf", "2a", 0, 0, 0], ["Pd", "4i", 0.4351, 0, 0.2823], ["Au", "4i", 0.1433, 0, 0.4249], ["Au", "4i", 0.285, 0, 0.8605]], "relaxed_in": "r²SCAN", "starting_structure": "a guess, made by putting other elements into another crystal's structure, and relaxing or resizing it with learned potentials"}, "ground_state": {"method": "r²SCAN", "program": "dft", "energy_above_hull_meV_per_atom": 7, "magnetic_order": "none"}, "notes_on_the_results": {"notes": ["The free electrons' plasma energy is 4.42 eV (4.8 at 10° from a, 4.7 along b and 3.7 nearly perpendicular to the ab plane). The plasmon is given for light polarised in the direction in which the crystal conducts best. That polarisation's ε₁ first rises through zero at 0.95 eV, but with an ε₂ of 27 that is too damped to count as a plasmon. That polarisation has no plasmon up to 24 eV.", "For light polarised in the direction in which the crystal conducts best, the ε₂ of the transitions between bands is already over 1 at 0.3 eV, the lowest energy that is looked at, so no onset is given.", "At 633 nm, by axis, ε is −1.0 + 19i at 32° from a, 0.80 + 24i along b and 3.6 + 24i at 24° from c. Depending on the polarisation, the reflectance runs from 52 to 56%, a contrast of 4 points.", "The absorption of a small sphere of it in water has no strong, clear peak between 0.5 and 5 eV, but rises to 68 μm² per μm³ by 5 eV. The sphere's plasmon needs ε₁ near −3.5 and a small ε₂.", "From 0.74 eV to 3.00 eV, ε₁ is negative for one polarisation and positive for another, and that is the widest of several such stretches. But to count as hyperbolic it has to be larger in size than ε₂ in both, and no such range is 0.05 eV wide. Within that stretch it comes nearest at 1.23 eV, where ε is −4.7 + 27i along b and 4.6 + 28i at 26° from a."]}, "run_times": {"this_property": ["r²SCAN single point with independent-particle optics (7 atoms, 576 k-points, 122 bands, k·p interpolation between the k-points): 2.8 min on 4 vCPUs (AMD EPYC)."]}}